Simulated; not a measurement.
{"step": "CH2N(CH)CH2* → CH2NCH2* + CH*", "face": "Pt(111)", "about": "Part of a network of reactions for the thermal atomic layer deposition of Pt on itself. The slab was cut from the crystal at rev-vdW-DF2's lattice (a = 3.954 Å), and is 6.8 Å thick, with its lowest 50% of atoms held. In rev-vdW-DF2's tests of this slab with Cl, CO and an adatom, a finer k-mesh than the energies' moved an energy of adsorption by up to 0.02 eV (1.5%), a wider cell (where the site was the same) by 0.03 eV (1.7%), and more held layers by 0.04 eV (2.7%), where the percentages are of those energies' mean size.", "method": "Plane-wave PAW DFT in our DFT code. rev-vdW-DF2 made the structures and vibrations, from starts that learned potentials proposed, and r²SCAN+rVV10, optB88-vdW and RPBE are single points on those structures. optB88-vdW is close kin to rev-vdW-DF2, so their agreement shows little, and RPBE has no dispersion, so it binds large fragments too weakly. A star marks what is adsorbed. Each fragment is alone in its cell on a clean face, where a film that grows is crowded and rough. Energies are electronic, with no zero-point energy unless they say so. The slab is Pt76, with its lowest 38 atoms held, in a cell of 1.29 nm² by 25 Å, with a dipole correction. Its k-mesh is 2×2 shifted for structures and 3×3 shifted for energies, which are extrapolated from a Gaussian smearing of 0.2 eV. Each energy had a search for lower electronic states. rev-vdW-DF2's also tested for a magnet, and the other methods have spin only where it found one. Wavenumbers are with the slab held still, so by the reduced mass the stretch of a bond to one of its atoms is too low, by up to about half where that atom is much the lighter. Reactants and products are each at their lowest found, and apart, from runs that aren't among those timed here. Atoms count as bonded within 1.22 times the sum of their covalent radii plus 0.1 Å, and hollows of different stacking aren't told apart.", "search": "The learned potential PET-MAD began 18 scans and 40 guesses with the bonds half made, and refined the lowest, which it also tried at 24 other places. Another learned potential climbed from 32 copies of the lowest tops. DFT tried 2 of the lowest paths, and a lower one may exist. Moves between sites and conformers are taken to be faster than the step. One calculator jumped between all these structures, which is the likely cause of any warning on its trajectory's energy.", "known_errors": ["Against 15 barriers of small molecules on Ru, Rh, Ir and NiAl, derived from measurements (three are those of functionals that match molecular beams, one of them RPBE), the mean absolute error was 0.41 eV (46% of the mean size) in rev-vdW-DF2, 0.50 (55%) in r²SCAN+rVV10, 0.35 (39%) in optB88-vdW and 0.16 (18%) in RPBE. On average rev-vdW-DF2 put the 7 from the gas 0.56 eV (77%) too low, the 5 splittings on the surface 0.29 eV (31%) too low and the 3 recombinations 0.28 eV (22%) too high. In rev-vdW-DF2, 29 differences between them of over 0.2 eV (0.87 on average) were 58% off, and 86% had the right sign. So rev-vdW-DF2 missed our pass mark (0.2 eV and 25%, with differences under 50% off and 85% right in sign). RPBE met it. Trends between faces are barely tested. No measured case had a halogen, a precursor or a large ligand, or was on Mo or a silicide.", "A random 162 steps were searched again on PET-MAD alone, about three times as hard and from another seed. In rev-vdW-DF2 its top was over 0.1 eV lower (about 14% of a typical barrier) in 24, and that much higher in 11. Only 10 of the lower ones were converged saddles that lead to the products, and those were at most 0.5 eV lower.", "As a test of the program alone, VASP made r²SCAN+rVV10 single points on the same structures for 1099 steps of smaller fragments without spin. Its barriers differed from our DFT code's by a mean 0.004 eV (0.6% of their mean size), and by at most 0.03."], "outcome": "The top is a saddle that was converged on DFT's forces, with a negative curvature along its mode. DFT relaxations from its two sides gave the structures before and after it. Those could stop at 0.05 eV/Å, so either may be a shelf and no true minimum.", "top_above_the_reactants_eV": {"rev-vdW-DF2": 0.77, "r²SCAN+rVV10": 0.74, "optB88-vdW": 0.77, "RPBE": 0.74, "range": "0.03 eV, 4% of their mean size (0.03 eV without RPBE)"}, "reaction_energy_eV": {"rev-vdW-DF2": -0.77, "r²SCAN+rVV10": -0.89, "optB88-vdW": -0.75, "RPBE": -0.82, "range": "0.14 eV, 17% of their mean size (0.14 eV without RPBE)", "signs": "agree"}, "rates": {"about": "By transition-state theory, at kT/h over the highest in free energy of the top and the two sides, with no tunnelling, diffusion or count of equivalent paths. Where two fragments meet, a constant is per site, and is to be multiplied by both coverages. The adsorbate's atoms vibrate harmonically on a rigid slab, with imaginary modes and those under 50 cm⁻¹ raised to that, which understates the entropy of what is loosely bound.", "°C": [200, 300, 400], "forward": {"rev-vdW-DF2_zero_point_change_to_the_top_eV": -0.09, "rev-vdW-DF2_prefactor_over_the_top_at_300_°C_per_s": "2.2e+13", "log10_rate_constant_per_s": {"rev-vdW-DF2": [6.0, 7.4, 8.3], "r²SCAN+rVV10": [6.3, 7.6, 8.5], "optB88-vdW": [6.0, 7.3, 8.3], "RPBE": [6.3, 7.6, 8.6], "range": [0.3, 0.3, 0.3], "range_without_RPBE": [0.3, 0.3, 0.2]}}, "backward": {"rev-vdW-DF2_zero_point_change_to_the_top_eV": -0.03, "rev-vdW-DF2_prefactor_over_the_top_at_300_°C_per_s": "1.3e+13", "log10_rate_constant_per_s": {"rev-vdW-DF2": [-3.0, -0.1, 1.9], "r²SCAN+rVV10": [-4.0, -1.0, 1.1], "optB88-vdW": [-2.9, 0.0, 2.0], "RPBE": [-3.2, -0.3, 1.7], "range": [1.1, 1.0, 0.9], "range_without_RPBE": [1.1, 1.0, 0.9]}}}, "in_rev-vdW-DF2": {"apart": {"CH2N(CH)CH2*": "C to 2 Pt; C to 1 Pt (×2)", "CH2NCH2*": "C to 1 Pt (×2); N to 1 Pt", "CH*": "C to 3 Pt"}, "along_the_path": {"before": {"eV_against_the_top_on_the_structures_mesh": -0.76, "parting_C1–N3_Å": 1.47, "bonded": "C to 2 Pt; C to 1 Pt (×2)"}, "top": {"eV_against_the_top_on_the_structures_mesh": 0.0, "parting_C1–N3_Å": 2.18, "bonded": "C to 2 Pt; N to 1 Pt; C to 1 Pt (×2)"}, "after": {"eV_against_the_top_on_the_structures_mesh": -0.81, "parting_C1–N3_Å": 3.2, "bonded": "C to 3 Pt; N to 1 Pt; C to 1 Pt (×2)"}}, "at_the_top": {"bonds_to_the_slab_Å": {"C1–Pt(s)": [1.93, 1.94], "N3–Pt(s)": [2.24], "C4–Pt(s)": [2.1], "C7–Pt(s)": [2.16]}, "own_bonds_Å": {"C1–H2": 1.1, "N3–C4": 1.43, "C4–H5": 1.1, "C4–H6": 1.1, "N3–C7": 1.35, "C7–H8": 1.1, "C7–H9": 1.09}, "bader_charge_e": -0.01, "bader_charges_e": {"C1": -0.12, "H2": 0.12, "N3": -0.96, "C4": 0.28, "H5": 0.06, "H6": 0.05, "C7": 0.41, "H8": 0.07, "H9": 0.08}, "work_function_eV": {"clean": 5.95, "with_it": 5.06}, "d_band_centre_of_the_bonded_atoms_when_clean_eV": -2.18, "largest_move_of_a_slab_atom_Å": 0.25, "wavenumbers_cm-1": "265i 133 140 193 318 364 423 535 541 604 725 767 783 827 887 951 1056 1073 1181 1306 1401 1445 2932 2961 3025 3035 3076", "structure_Å": "C1 0.00 0.00 1.41; H2 0.21 -0.27 2.45; N3 -1.66 1.22 2.13; C4 -2.96 0.63 2.13; H5 -2.92 -0.39 2.53; H6 -3.71 1.26 2.64; C7 -1.51 2.56 2.27; H8 -2.37 3.17 2.56; H9 -0.51 2.91 2.56; Pt(s) -1.04 -0.90 0.05; Pt(s) 1.17 0.94 0.18; Pt(s) -1.48 2.21 0.13; Pt(s) -3.62 0.38 0.15"}}, "run_times": ["a search for a fragment's poses with the learned potential PET-MAD (85 atoms): 844 s on 16 vCPUs (Intel Xeon).", "a search for a step's saddles with the learned potential PET-MAD (85 atoms): 477 s on 16 vCPUs (AMD EPYC).", "rev-vdW-DF2 search for a saddle and its ends in our DFT code, with the learned potential PET-MAD choosing the steps (85 atoms): 705 s on 16 vCPUs (AMD EPYC).", "rev-vdW-DF2 relaxation of a slab in our DFT code (76 atoms): 85 s on 16 vCPUs (Intel Xeon).", "rev-vdW-DF2 single point on a slab in our DFT code, with a search for lower electronic states, 3 runs (76 to 85 atoms): 26 to 654 s each on 16 vCPUs (AMD EPYC, Intel Xeon).", "r²SCAN+rVV10 single point on a slab in our DFT code, with a search for lower electronic states, 2 runs (76 to 85 atoms): 201 to 283 s each on 16 vCPUs (AMD EPYC).", "optB88-vdW single point on a slab in our DFT code, with a search for lower electronic states, 2 runs (76 to 85 atoms): 98 to 106 s each on 16 vCPUs (AMD EPYC).", "RPBE single point on a slab in our DFT code, with a search for lower electronic states, 2 runs (76 to 85 atoms): 88 to 90 s each on 16 vCPUs (Intel Xeon).", "searches for saddles and their ends with a learned potential, and not DFT (85 atoms): 24 s on one shared H100.", "rev-vdW-DF2 force constants of an adsorbate by finite differences in our DFT code, 2 runs (85 atoms): 573 to 646 s each on 16 vCPUs (AMD EPYC)."]}